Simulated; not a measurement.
{"formula": "Y3GeTe2", "space_group": "Immm", "property": "electric field gradients and quadrupole couplings", "method": {"name": "r²SCAN+rVV10", "program": "dft", "known_error": "In our tests on 74 crystals, 83 quadrupole couplings of various elements lay typically 10% from the measured ones, and within 25% four times in five, though small ones can be far off."}, "notes": ["The gradients are for atoms at rest. Vzz is the tensor's principal value of largest size. A coupling is the size of eQVzz/h, for the isotope's tabulated quadrupole moment Q (Stone, IAEA, INDC(NDS)-0833, 2021). A site's number counts its element's sites in the structure's order.", "Spin–orbit coupling is left out, which can move the gradients at and beside Te. In our tests it moved some heavy elements' by next to nothing, and Bi's in Bi₂Se₃ by over half."], "caution": "Some of these results are doubtful; see the notes after them.", "values": {"sites": {"Y1": {"Vzz_1e21_V_per_m2": -6.4, "asymmetry": 0.04}, "Y2": {"Vzz_1e21_V_per_m2": 2.35, "asymmetry": 0.48}, "Ge": {"Vzz_1e21_V_per_m2": 4.53, "asymmetry": 0.42, "Vzz_axis": "along b (towards a neighbouring Y)", "isotope": "73Ge", "quadrupole_coupling_size_MHz": 21.5, "highest_NQR_line_MHz": 3.53}, "Te": {"Vzz_1e21_V_per_m2": -4.66, "asymmetry": 0.47}}}, "structure": {"cell": {"a": 4.26, "b": 6.032, "c": 13.017}, "sites": [["Y", "2a", 0, 0, 0], ["Y", "4i", 0, 0, 0.3536], ["Ge", "2d", 0.5, 0, 0.5], ["Te", "4j", 0.5, 0, 0.1731]], "relaxed_in": "r²SCAN+rVV10", "starting_structure": "a calculated one, made by putting other elements into a structure from the Materials Project or the Crystallography Open Database and relaxing it with the learned potential PET-OMat"}, "ground_state": {"method": "r²SCAN+rVV10", "program": "dft", "energy_above_hull_meV_per_atom": 15, "magnetic_order": "none"}, "notes_on_the_results": {"notes": ["By Löwdin's projections, Ge's p orbital along the axis of Vzz holds 1.13 electrons, and the two across it 1.17 each on average. These counts move charge from anions to cations, so they compare only between sites with like neighbours, and to about 0.03 electron. In our tests an imbalance of under 0.2 electron followed the gradient poorly.", "At Y1, Y2 and Te, a coarser mesh of k-points may change the gradient by up to a quarter, or by 0.04 × 10²¹ V/m² where it is small.", "The remaining notes are on the crystal's structure and ground state.", "The crystal lies 15 meV per atom above another structure of this formula, one built by analogy with a form of Ce₃GeTe₂, in space group C2/m."]}, "run_times": {"this_property": ["r²SCAN+rVV10 single point with electric field gradients, 2 runs (6 atoms): 10 s (1,125 k-points) and 15 s (2,560 k-points) on 16 vCPUs (AMD EPYC).", "r²SCAN+rVV10 single point (6 atoms, 540 k-points): 19 s on 4 vCPUs (AMD EPYC).", "Together these used 7.9 vCPU-minutes."]}}